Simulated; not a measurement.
{"formula": "PdGeSbO6", "space_group": "C2/c", "property": "magnetic ordering temperature, exchange couplings and magnons", "method": {"name": "r²SCAN fit to collinear orders' energies, with a classical Monte Carlo", "program": "The DFT code and UppASD 6.0.2", "known_error": "On insulators in our tests, it came within a quarter of the measured ordering temperature for 8 of 17, and was mostly too high."}, "notes": ["These values belong to the calculated collinear order, which may well not be the real one, and another order would have others.", "The couplings are from the energies of collinear orders, with the relaxed crystal held. 18 runs were made, in cells of up to 72 atoms. The k-meshes have 24 to 48 points.", "The Curie–Weiss temperature is much rougher than an ordering temperature, and can have the wrong sign where couplings compete.", "With the same couplings, quantum spins S would have mean-field and Curie–Weiss temperatures (S + 1)/S times as large as these classical ones.", "The values leave out spin–orbit coupling.", "The remaining notes are on the crystal's structure and ground state.", "r²SCAN can choose the wrong magnetic order, or give one to a crystal that really has none."], "caution": "Some of these results are doubtful; see the notes after them.", "values": {"curie_temperature_K": null}, "structure": {"cell": {"a": 5.018, "b": 8.853, "c": 8.819, "beta": 91.29}, "sites": [["Pd", "4a", 0, 0, 0], ["Ge", "4e", 0, 0.3466, 0.25], ["Sb", "4e", 0, 0.6796, 0.25], ["O", "8f", 0.15, 0.4948, 0.8675], ["O", "8f", 0.1734, 0.1969, 0.3642], ["O", "8f", 0.1867, 0.1601, 0.8713]], "relaxed_in": "r²SCAN", "starting_structure": "a calculated one from the Alexandria database"}, "ground_state": {"method": "r²SCAN", "program": "dft", "energy_above_hull_meV_per_atom": 78, "magnetic_order": "ferromagnetic", "kind_of_order_is_decided_in_this_method": false}, "notes_on_the_results": {"notes": ["The fit is too poor for any of the figures below to be given as a value. Such a misfit comes from couplings of more than two spins, from orbitals that are filled differently in different orders, or from longer couplings than could be fitted.", "They are fitted to E = −Σ J e·e over pairs of unit vectors, so a positive J favours parallel spins. There are 7 couplings, out to 6.8 Å, which take in those of longer bonds. Of the couplings, 6 are too small to tell from none, and taken as none. The fit has no separate term for one bond within that reach, at 6.75 Å, so its coupling is either missing or taken in by others. The fit misses the energies by 0.29 meV per spin, where those energies span 3.6 meV per spin. The spins are Pd 1.0 μB, by the orders' net moments.", "The chief couplings in meV, each with the first atom's number of such neighbours: Pd–Pd +0.76 (4 at 6.77 Å).", "All of one atom's couplings add up to: Pd +3.03 meV.", "In the model this order is stable against every small turn, so no spiral, canting or other order lies lower.", "In a classical Monte Carlo (UppASD) it orders at 5.0 K, against 12 K in mean field. In one direction its order has next to no stiffness, since its layers or chains are hardly coupled or since couplings cancel, and a lone layer or chain of such spins never quite orders. So the Monte Carlo's figure is only an estimate: the temperature at which the order spreads across the finite sample that was simulated, or across one of its layers. Whether and where the real crystal orders would depend on its anisotropy and on quantum fluctuations, which are left out. The Curie–Weiss temperature is +12 K for these classical spins.", "Magnons, by UppASD's linear spin-wave theory without anisotropy: their band is 12 meV wide, and some spins twist almost freely, at least in one direction, so no stiffness is given for the long waves.", "The remaining notes are on the crystal's structure and ground state.", "The crystal's relaxation began in space group P-31c with 18 atoms in the primitive cell, and didn't keep that symmetry.", "The magnetic order is undecided, since the lowest states are too close to rank with confidence.", "The gap depends on the order: in r²SCAN and on the same k-points, another state, with opposed spins and no net moment, has a gap that is 0.30 eV wider.", "Without a U, the gap in r²SCAN of a compound with moments on an open d shell can be several times too narrow."]}, "run_times": {"this_property": ["r²SCAN single point, 18 runs (spin-polarised): from 12 s (36 atoms, 48 k-points) to 51 s (72 atoms, 30 k-points) on 16 vCPUs, summing to 9.9 min.", "UppASD, classical Heisenberg Monte Carlo temperature scan with the model's ground state and spin waves (4 spins and 8 couplings per cell, supercells of some thousands of spins): 62 s on 16 vCPUs (AMD EPYC).", "Together these used 2.9 vCPU-hours."]}}